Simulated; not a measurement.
{"formula": "Ba2PdNpS6", "space_group": "C2/m", "property": "band gap", "method": {"name": "HSE06, without phonons or spin–orbit coupling", "program": "dft", "known_error": "We have no test on such magnets, and in our tests on four magnetic dioxides of actinides HSE06 missed the measured gap by 0.3 eV on average."}, "notes": ["Whether the gap is direct is judged in the zone of the magnetic cell, which is twice as large as the crystal's primitive cell and folds its bands.", "HSE06 with spin–orbit coupling isn't set up here for magnets.", "Spin–orbit coupling, which is left out, splits a partly filled f shell, and may change this gap markedly.", "The remaining notes are on the crystal's structure and ground state.", "A partly filled 5f shell has several states in r²SCAN, and a calculation can end in one that is up to 0.1 eV per atom above the lowest, with another gap and another ranking of the magnetic orders. An order of the 5f electrons can distort a crystal far more here than it really does: in our tests it strained a cubic one by 3.5%.", "The ground state's moments on neptunium are the spins alone, without the orbital moments that spin–orbit coupling brings. The real moments on neptunium, and their order, may be quite different, or they may vanish.", "r²SCAN puts the filled 5f levels of neptunium too high and the empty ones too low, so the real gap may be much wider than r²SCAN's.", "The ground state's band edges weren't searched for again with spin–orbit coupling, so its gap with that may be too wide. The ground state's two gaps alone don't show whether spin–orbit coupling has inverted the bands.", "r²SCAN+rVV10 can choose the wrong magnetic order, or give one to a crystal that really has none."], "caution": "Some of these results are doubtful; see the notes after them.", "structure": {"cell": {"a": 11.895, "b": 6.881, "c": 12.547, "beta": 107.38}, "sites": [["Ba", "4i", 0.1308, 0, 0.3991], ["Ba", "4i", 0.3091, 0, 0.8722], ["Pd", "2a", 0, 0, 0], ["Pd", "2d", 0, 0.5, 0.5], ["Np", "4i", 0.3983, 0, 0.2356], ["S", "4i", 0.1703, 0, 0.161], ["S", "4i", 0.3818, 0, 0.6286], ["S", "8j", 0.0819, 0.2446, 0.9091], ["S", "8j", 0.1221, 0.2492, 0.6124]], "relaxed_in": "r²SCAN+rVV10", "starting_structure": "a calculated one from the Alexandria database"}, "values": {"band_gap_eV": 1.18, "gap_type": "indirect", "least_direct_gap_eV": 1.24, "band_gap_with_spin_orbit_eV": null}, "ground_state": {"method": "r²SCAN+rVV10", "program": "dft", "energy_above_hull_meV_per_atom": 79, "band_gap_eV": 0.23, "band_gap_with_spin_orbit_eV": 0.14, "magnetic_order": "antiferromagnetic", "kind_of_order_is_decided_in_this_method": false}, "notes_on_the_results": {"notes": ["HSE06 can hold up moments and open a false gap in a compound of a 4d or 5d metal that is really a metal, as many ruthenates and molybdates are.", "The remaining notes are on the crystal's structure and ground state.", "The crystal's relaxation began in space group R-3m with 20 atoms in the primitive cell, and didn't keep that symmetry.", "The magnetic order is undecided, since the states that were compared may fill their orbitals differently.", "Against the structure on which the magnetic orders were first compared, the lowest one's relaxation shifts atoms by up to 0.74 Å."]}, "run_times": {"this_property": ["HSE06 single point with band energies, 2 runs (40 atoms, 9 k-points, bands at 8 k-points, spin-polarised): 19 to 35 min each on 32 vCPUs (Intel Xeon).", "PBEsol+U single point, 2 runs (40 atoms, 4 k-points, spin-polarised): 52 s to 2.0 min each on 4 vCPUs (Intel Xeon).", "PBEsol+U search for the lowest filling of the orbitals (40 atoms, 4 k-points, spin-polarised, light settings): 4.7 min on 4 vCPUs (Intel Xeon).", "Together these used 29 vCPU-hours."]}}